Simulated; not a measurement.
{"formula": "Ni8Sn", "space_group": "I4/mmm", "property": "magnetic ground state among collinear orders", "method": {"name": "r²SCAN", "program": "dft", "known_error": "On metals of V to Ni other than oxides and halides in our tests, it told rightly whether a magnet has a net moment or is an antiferromagnet in 82 of 96, made strong magnets' net moments 14% too large on average, and gave moments to 13 of 22 that have no magnetic order. Its competing phases and elements may have used any of our builds. Put on one zero, their energies agreed within 0.13 meV per atom in nine of ten, but about one magnetic run in fifty ended in another state."}, "notes": ["The moments are spins alone, and a site's is that within a sphere whose radius is about 0.4 of its atom's shortest bond.", "A label such as Ni1 counts that element's sites, in the structure's order.", "The values with spin–orbit coupling rest on a further run, with no atom moved and the spins started along c. All the others leave it out.", "Moments that are too large can reverse the polarisation's sign, as they do in iron.", "In our tests r²SCAN made most magnetic metals' net moments too large, a few by over half. A weak moment can be several times too large, and even a large one may not be real."], "caution": "Some of these results are doubtful; see the notes after them.", "structure": {"cell": {"a": 7.576, "c": 3.593}, "sites": [["Ni", "8h", 0.3264, 0.3264, 0], ["Ni", "8i", 0.3412, 0, 0], ["Sn", "2a", 0, 0, 0]], "relaxed_in": "r²SCAN", "starting_structure": "a calculated one from the Alexandria database"}, "values": {"magnetic_order": "ferromagnetic", "kind_of_order_is_decided_in_this_method": true, "net_moment_μB_per_formula_unit": 4.2, "magnetisation_T": 0.47, "site_moments_μB": {"Ni1": 0.51, "Ni2": 0.66}, "spin_polarisation_at_fermi_level_percent": -60, "with_spin_orbit": {"sizes_of_spin_moments_μB": {"Ni": {"from": 0.42, "to": 0.58}}, "net_spin_moment_μB_per_formula_unit": 3.5}, "without_it_on_the_same_k_points": {"sizes_of_spin_moments_μB": {"Ni": {"from": 0.42, "to": 0.58}}, "net_spin_moment_μB_per_formula_unit": 3.51}, "list_of_orders": [{"order": "parallel spins", "energy_meV_per_magnetic_atom": 0}, {"order": "spins opposed in none of the Ni2–Ni2 pairs at 2.41 Å and all at 3.66 Å (0.6 μB on only half of the Ni)", "energy_meV_per_magnetic_atom": 27}, {"order": "spins opposed in all of the Ni2–Ni2 pairs at 2.41 Å, none of the Ni1–Ni1 pairs at 2.43 Å and half of the Ni2–Ni2 pairs at 3.66 Å (0.5 μB on only 3/4 of the Ni)", "energy_meV_per_magnetic_atom": 29}]}, "ground_state": {"method": "r²SCAN", "program": "dft", "energy_above_hull_meV_per_atom": 54}, "notes_on_the_results": {"notes": ["By their coarse meshes of k-points, the list's energies can be several meV off.", "The polarisation is averaged over about 0.1 eV, and is negative since it favours the minority spin.", "This is the lowest state found from 11 collinear starts. The list's distances and energies, per Ni, are from rougher runs with fewer k-points, on the structure relaxed from parallel spins. With the two compared states relaxed and with the full k-points, the best other state lies 26 meV per Ni higher. The list leaves out further states, from +31 up."]}}